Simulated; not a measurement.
{"formula": "KBH4", "space_group": "P4_2/nmc", "property": "point defect", "of": {"defect": "B vacancy"}, "method": {"name": "r²SCAN supercell at one k-point, searched from several starting structures in PBEsol, corrected for its size, and set against HSE06's band edges", "program": "VASP 6.6.1, with our DFT code for the band edges and the permittivity, and pydefect 0.10.1 for the correction"}, "notes": ["Charges from +1 to −3 were calculated, in a supercell of 96 atoms whose images lie 11.4 Å apart. There, at one mean-value k-point, away from Γ, VASP relaxed 25 defect structures with PBEsol, and then, with r²SCAN, the best at each charge that the defect held. A relaxation stops, often at its first step in the second functional, once it is predicted to gain under 4 meV more in the first or 8 meV in the second, and that gain is counted. One that runs out of steps may have up to 50 meV left. The size correction (after Kumagai and Oba) uses a static permittivity of 4.2 to 4.6 by axis.", "Only the nearest neighbours are listed, so longer bonds may be left out.", "The remaining notes are on the crystal's structure and ground state.", "The gap in r²SCAN is typically 20 to 30% too narrow, by our tests."], "caution": "Some of these results are doubtful; see the notes after them.", "values": {"stable_charges": null, "transition_levels": null, "formation_energy_with_fermi_level_at_valence_band_top_eV": null, "formation_energy_with_fermi_level_in_mid_gap_eV": null}, "structure": {"origin_choice": 2, "cell": {"a": 4.676, "c": 6.555}, "sites": [["K", "2a", 0.75, 0.25, 0.75], ["B", "2b", 0.75, 0.25, 0.25], ["H", "8g", 0.25, 0.5362, 0.6423]], "relaxed_in": "r²SCAN", "starting_structure": "a measured one, of the deuterated compound, from the Crystallography Open Database"}, "ground_state": {"method": "r²SCAN", "program": "our DFT code", "energy_above_hull_meV_per_atom": 0, "magnetic_order": "none"}, "notes_on_the_results": {"notes": ["The band edges are HSE06's, by our DFT code, 7.4 eV apart. Aligned by the mean electrostatic potential, HSE06's valence-band top lies 0.56 eV below r²SCAN's, and its conduction-band bottom 0.30 eV above r²SCAN's, whose gap is 6.54 eV with the supercell's settings. Unless it is said below, a deep level stays put while those edges move, so its depth changes by that edge's shift.", "The defect's levels aren't settled, since at a charge of −3 the whole cell rearranged. Started from the same rearrangement, the perfect supercell gains nothing that matters in PBEsol, so the rearrangement is the defect's own, and reaches too far for this cell.", "The study goes on without counting those runs of the defect, so none of the numbers below is settled. That leaves no calculated state at a charge of −3, though one there may be stable. It may lie far lower, so any formation energy below may be far too high, and any charge beyond those that were calculated is a guess. As the Fermi level rises through the gap, the defect's charge goes from +1 to 0, then −1. (+1/0) lies 5.58 eV above the valence-band top and 1.83 eV below the conduction-band bottom. (0/−1) lies 5.59 eV above the valence-band top and 1.81 eV below the conduction-band bottom.", "At a charge of −1, one H atom nearby moves 2.1 Å, into the empty site, and then has 1 H at 0.79 Å, while one other H atom moves 1.3 Å away from the site. At a charge of 0, with one unpaired electron and 77% of the atoms' spin on five K and two H, one H atom nearby moves 2.3 Å, into the empty site, and then has 1 H at 0.80 Å, while one other H atom moves 2.2 Å, and 4 atoms have between them formed 2 H–H bonds of 0.80 Å. At a charge of +1, one H atom nearby moves 1.8 Å, into the empty site, and then has 1 H at 0.76 Å, while 2 other H atoms move 1.3 to 1.7 Å, and 4 atoms have between them formed 2 H–H bonds of 0.76 Å.", "Formation energy, not settled: 1.26 eV with the Fermi level in mid-gap (−2.44 eV at the valence-band top and 1.32 eV at the conduction-band bottom), with a chemical potential, counted from the element at 0 K, of −0.31 eV for B, in equilibrium with elemental K and solid KB₃H from our own calculations. By these energies the crystal can't form from H₂ at 1000 K and 1 bar (−0.71 eV for H), so the growth that needs the least of that gas is taken, whether or not it is the best. Where the energy is below zero, the defect would form until it had moved the Fermi level.", "At a charge of 0 the defect can capture a hole from the valence-band top, which frees 5.58 eV. Its luminescence isn't settled, since its levels aren't, so these numbers are only for information. The atoms then rearrange, by 5.6 amu^½ Å in mass-weighted distance, and give 0.95 eV to phonons, so the emission peaks at 4.63 eV. Of that relaxation, 0.52 eV is the correction for the cell's size, mostly for the ions' polarisation beyond it. The motion and its forces are only those within the cell. An atom moves by 1.5 Å or more, so that distance is too long if a like site lies nearer. By the forces that set off that motion, the phonons' mean energy is 212 meV, and so the Huang–Rhys factor is 4.5. That makes the band 1.06 eV wide at half its height in the cold, and 1.06 eV at 300 K. The two states' parabolas cross 5.6 eV up, which is the classical barrier to capture without light. Any error in HSE06's gap passes into these energies.", "At a charge of −3 at least one starting structure didn't settle, or rearranged the whole cell, and is left out. At a charge of −1 or above, the vacancy's holes can bond the anions around it in many ways. So further starting structures brought those anions together, or moved one towards the empty site. The most promising new structures, if any, were also relaxed in r²SCAN, and count where it finds them clearly lower. A still lower one isn't ruled out.", "These further numbers aren't settled. A state at a charge of −3 isn't counted, since the whole cell rearranged. If it is counted, then by r²SCAN's own states, at +1, 0, −1 and −3, (−1/−3) lies 0.14 eV below the conduction-band bottom."], "on_the_method": {"known_error": "This sort of defect wasn't checked systematically, but donors' levels deeper than 0.1 eV were 0.4 eV from measured ones on average, and anion vacancies' 0.6 eV; formation energies were 0.5 eV off for Schottky and Frenkel pairs, nearly all in halides, and a like calculation of neutral oxygen vacancies was 0.8 eV off."}}, "run_times": {"this_property": ["Our DFT code, r²SCAN single point (12 atoms, 64 k-points): 6 s on 4 vCPUs (AMD EPYC).", "Our DFT code, HSE06 single point with band energies (12 atoms, 32 k-points, bands at 2 k-points): 12 s on 16 vCPUs (AMD EPYC).", "Our DFT code, r²SCAN single point with band energies (12 atoms, 180 k-points, bands at 4 k-points): 8 s on 4 vCPUs (AMD EPYC).", "Our DFT code, r²SCAN DFPT Γ-point phonons, permittivity and Born charges with their ground state (12 atoms, 64 k-points, further k-points of its own for the field's response): 12 s on 16 vCPUs (AMD EPYC).", "pydefect, finite-size charge corrections, 27 runs: 2 to 3 s each on 4 vCPUs, summing to 65 s.", "Its runs, timed or not, include those on the perfect crystal, and any on an element, but not those behind its hull of competing phases."]}}